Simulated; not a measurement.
{"series": "A molecule breaks one of a surface atom's bonds (the etchant: H₂O; the surface: Si₀.₅Ge₀.₅(100)-(2×1), with one H on each dimer atom; the site: 1; the bond: to H; the atom's end groups: H; the atom's bonds to the solid: 3)", "what_changes": "the proton's relay", "about": "These values are gathered from the members' own records, and the series may have further members that aren't given here. A pair of members is compared in the methods that have both. The methods disagree on it if two put it in opposite orders, each by more than any stated margin, and it's otherwise too close to tell if one is within that margin. Signs are counted likewise. A percentage is null where the mean size is within the margin. Agreement between methods doesn't show that they're right.", "quantities": [{"quantity": "the barrier from the lowest earlier minimum on the surface to the saddle, in eV", "methods_and_checks": [{"for": ["H₂O"], "about": "Plane-wave PAW DFT on slabs in the DFT code, with no zero-point terms. A learned potential proposed the structures, r²SCAN+rVV10 converged them, and any other method is a single point on those. Where 17 saddles from the same search were set against experiments, mostly for small molecules on silicon and metals, r²SCAN+rVV10's energy from the gas was off by 0.38 eV on average (70% of their mean size), and too low in 16. Against seven measured activation energies of eliminations from silanes, halodisilanes and germanes in the gas, r²SCAN+rVV10 with zero-point terms was off by 0.18 eV on average (8%), and missed our mark on the changes between like reactions (0.28 eV off, or about 100% of their mean size). On those molecules ωB97M-V (7%) and CCSD(T) (5%) met our marks. The highest step of one atom's removal didn't predict the measured activation energies of eight whole etches of Si and SiO₂, and missed our mark. Three of those, all by halogens or their atoms, had a stage for which no path to a stable product was found, and the other five were off by 0.8 eV on average (about 80%). RPBE has no dispersion term, so can put a state that dispersion binds, as it does a large adsorbed molecule, far too high. The methods' agreement is therefore also counted without it. A value “on a cluster” is a hybrid's on the slab, corrected to the named method on a cluster that is cut from it, and so isn't independent of that hybrid's."}, {"for": ["none"], "about": "Plane-wave PAW DFT on slabs in the DFT code, with no zero-point terms. A learned potential proposed the structures, r²SCAN+rVV10 converged them, and any other method is a single point on those. Where 17 saddles from the same search were set against experiments, mostly for small molecules on silicon and metals, r²SCAN+rVV10's energy from the gas was off by 0.38 eV on average (70% of their mean size), and too low in 16. Against seven measured activation energies of eliminations from silanes, halodisilanes and germanes in the gas, r²SCAN+rVV10 with zero-point terms was off by 0.18 eV on average (8%), and missed our mark on the changes between like reactions (0.28 eV off, or about 100% of their mean size). On those molecules ωB97M-V (7%) and CCSD(T) (5%) met our marks. The highest step of one atom's removal didn't predict the measured activation energies of eight whole etches of Si and SiO₂, and missed our mark. Three of those, all by halogens or their atoms, had a stage for which no path to a stable product was found, and the other five were off by 0.8 eV on average (about 80%). RPBE has no dispersion term, so can put a state that dispersion binds, as it does a large adsorbed molecule, far too high. The methods' agreement is therefore also counted without it."}], "members": [{"member": "H₂O", "note": "Its own record lists a doubt.", "r²SCAN+rVV10": 1.69, "CCSD(T) on a cluster": 2.28, "HSE06-D3(BJ)": 1.81, "rev-vdW-DF2": 1.54, "RPBE": 1.55, "ωB97M-V": 2.18}, {"member": "none", "note": "Its own record lists a doubt.", "r²SCAN+rVV10": 1.67, "HSE06-D3(BJ)": 1.8, "rev-vdW-DF2": 1.45, "RPBE": 1.61, "ωB97M-V": 1.93}], "agreement": {"margin": 0.03, "all methods but CCSD(T) on a cluster and RPBE": {"on_each_member's_sign": {"agree": 2, "disagree": 0}, "on_each_pair's_order": {"agree": 0, "disagree": 0, "too_close_to_tell": 1}}, "all methods": {"on_each_member's_sign": {"agree": 2, "disagree": 0}, "on_each_pair's_order": {"agree": 0, "disagree": 1}}, "HSE06-D3(BJ) against r²SCAN+rVV10": {"on_each_member's_sign": {"agree": 2, "disagree": 0}, "on_each_pair's_order": {"agree": 0, "disagree": 0, "too_close_to_tell": 1}, "mean_difference": 0.125, "mean_absolute_difference_as_percent_of_the_mean_size": 7.4, "mean_absolute_difference_in_changes_between_members_as_percent_of_their_mean_size": null}, "rev-vdW-DF2 against r²SCAN+rVV10": {"on_each_member's_sign": {"agree": 2, "disagree": 0}, "on_each_pair's_order": {"agree": 0, "disagree": 0, "too_close_to_tell": 1}, "mean_difference": -0.185, "mean_absolute_difference_as_percent_of_the_mean_size": 11.0, "mean_absolute_difference_in_changes_between_members_as_percent_of_their_mean_size": null}, "ωB97M-V against r²SCAN+rVV10": {"on_each_member's_sign": {"agree": 2, "disagree": 0}, "on_each_pair's_order": {"agree": 0, "disagree": 0, "too_close_to_tell": 1}, "mean_difference": 0.375, "mean_absolute_difference_as_percent_of_the_mean_size": 22.3, "mean_absolute_difference_in_changes_between_members_as_percent_of_their_mean_size": null}, "RPBE against r²SCAN+rVV10": {"on_each_member's_sign": {"agree": 2, "disagree": 0}, "on_each_pair's_order": {"agree": 0, "disagree": 0, "too_close_to_tell": 1}, "mean_difference": -0.1, "mean_absolute_difference_as_percent_of_the_mean_size": 6.0, "mean_absolute_difference_in_changes_between_members_as_percent_of_their_mean_size": null}}}, {"quantity": "the largest rise on the whole way from the reactants to the products, any desorption included, in eV", "methods_and_checks": [{"for": ["H₂O"], "about": "Plane-wave PAW DFT on slabs in the DFT code, with no zero-point terms. A learned potential proposed the structures, r²SCAN+rVV10 converged them, and any other method is a single point on those. Where 17 saddles from the same search were set against experiments, mostly for small molecules on silicon and metals, r²SCAN+rVV10's energy from the gas was off by 0.38 eV on average (70% of their mean size), and too low in 16. Against seven measured activation energies of eliminations from silanes, halodisilanes and germanes in the gas, r²SCAN+rVV10 with zero-point terms was off by 0.18 eV on average (8%), and missed our mark on the changes between like reactions (0.28 eV off, or about 100% of their mean size). On those molecules ωB97M-V (7%) and CCSD(T) (5%) met our marks. The highest step of one atom's removal didn't predict the measured activation energies of eight whole etches of Si and SiO₂, and missed our mark. Three of those, all by halogens or their atoms, had a stage for which no path to a stable product was found, and the other five were off by 0.8 eV on average (about 80%). RPBE has no dispersion term, so can put a state that dispersion binds, as it does a large adsorbed molecule, far too high. The methods' agreement is therefore also counted without it. A value “on a cluster” is a hybrid's on the slab, corrected to the named method on a cluster that is cut from it, and so isn't independent of that hybrid's."}, {"for": ["none"], "about": "Plane-wave PAW DFT on slabs in the DFT code, with no zero-point terms. A learned potential proposed the structures, r²SCAN+rVV10 converged them, and any other method is a single point on those. Where 17 saddles from the same search were set against experiments, mostly for small molecules on silicon and metals, r²SCAN+rVV10's energy from the gas was off by 0.38 eV on average (70% of their mean size), and too low in 16. Against seven measured activation energies of eliminations from silanes, halodisilanes and germanes in the gas, r²SCAN+rVV10 with zero-point terms was off by 0.18 eV on average (8%), and missed our mark on the changes between like reactions (0.28 eV off, or about 100% of their mean size). On those molecules ωB97M-V (7%) and CCSD(T) (5%) met our marks. The highest step of one atom's removal didn't predict the measured activation energies of eight whole etches of Si and SiO₂, and missed our mark. Three of those, all by halogens or their atoms, had a stage for which no path to a stable product was found, and the other five were off by 0.8 eV on average (about 80%). RPBE has no dispersion term, so can put a state that dispersion binds, as it does a large adsorbed molecule, far too high. The methods' agreement is therefore also counted without it."}], "members": [{"member": "H₂O", "note": "Its own record lists a doubt.", "r²SCAN+rVV10": 1.69, "CCSD(T) on a cluster": 2.28, "HSE06-D3(BJ)": 1.81, "rev-vdW-DF2": 1.54, "RPBE": 1.68, "ωB97M-V": 2.18}, {"member": "none", "note": "Its own record lists a doubt.", "r²SCAN+rVV10": 1.67, "HSE06-D3(BJ)": 1.8, "rev-vdW-DF2": 1.45, "RPBE": 1.7, "ωB97M-V": 1.93}], "agreement": {"margin": 0.03, "all methods but CCSD(T) on a cluster and RPBE": {"on_each_member's_sign": {"agree": 2, "disagree": 0}, "on_each_pair's_order": {"agree": 0, "disagree": 0, "too_close_to_tell": 1}}, "all methods": {"on_each_member's_sign": {"agree": 2, "disagree": 0}, "on_each_pair's_order": {"agree": 0, "disagree": 0, "too_close_to_tell": 1}}, "HSE06-D3(BJ) against r²SCAN+rVV10": {"on_each_member's_sign": {"agree": 2, "disagree": 0}, "on_each_pair's_order": {"agree": 0, "disagree": 0, "too_close_to_tell": 1}, "mean_difference": 0.125, "mean_absolute_difference_as_percent_of_the_mean_size": 7.4, "mean_absolute_difference_in_changes_between_members_as_percent_of_their_mean_size": null}, "rev-vdW-DF2 against r²SCAN+rVV10": {"on_each_member's_sign": {"agree": 2, "disagree": 0}, "on_each_pair's_order": {"agree": 0, "disagree": 0, "too_close_to_tell": 1}, "mean_difference": -0.185, "mean_absolute_difference_as_percent_of_the_mean_size": 11.0, "mean_absolute_difference_in_changes_between_members_as_percent_of_their_mean_size": null}, "ωB97M-V against r²SCAN+rVV10": {"on_each_member's_sign": {"agree": 2, "disagree": 0}, "on_each_pair's_order": {"agree": 0, "disagree": 0, "too_close_to_tell": 1}, "mean_difference": 0.375, "mean_absolute_difference_as_percent_of_the_mean_size": 22.3, "mean_absolute_difference_in_changes_between_members_as_percent_of_their_mean_size": null}, "RPBE against r²SCAN+rVV10": {"on_each_member's_sign": {"agree": 2, "disagree": 0}, "on_each_pair's_order": {"agree": 0, "disagree": 0, "too_close_to_tell": 1}, "mean_difference": 0.01, "mean_absolute_difference_as_percent_of_the_mean_size": 1.2, "mean_absolute_difference_in_changes_between_members_as_percent_of_their_mean_size": null}}}, {"quantity": "the saddle's energy from the gas, in eV", "methods_and_checks": [{"for": ["H₂O"], "about": "Plane-wave PAW DFT on slabs in the DFT code, with no zero-point terms. A learned potential proposed the structures, r²SCAN+rVV10 converged them, and any other method is a single point on those. Where 17 saddles from the same search were set against experiments, mostly for small molecules on silicon and metals, r²SCAN+rVV10's energy from the gas was off by 0.38 eV on average (70% of their mean size), and too low in 16. Against seven measured activation energies of eliminations from silanes, halodisilanes and germanes in the gas, r²SCAN+rVV10 with zero-point terms was off by 0.18 eV on average (8%), and missed our mark on the changes between like reactions (0.28 eV off, or about 100% of their mean size). On those molecules ωB97M-V (7%) and CCSD(T) (5%) met our marks. The highest step of one atom's removal didn't predict the measured activation energies of eight whole etches of Si and SiO₂, and missed our mark. Three of those, all by halogens or their atoms, had a stage for which no path to a stable product was found, and the other five were off by 0.8 eV on average (about 80%). RPBE has no dispersion term, so can put a state that dispersion binds, as it does a large adsorbed molecule, far too high. The methods' agreement is therefore also counted without it. A value “on a cluster” is a hybrid's on the slab, corrected to the named method on a cluster that is cut from it, and so isn't independent of that hybrid's."}, {"for": ["none"], "about": "Plane-wave PAW DFT on slabs in the DFT code, with no zero-point terms. A learned potential proposed the structures, r²SCAN+rVV10 converged them, and any other method is a single point on those. Where 17 saddles from the same search were set against experiments, mostly for small molecules on silicon and metals, r²SCAN+rVV10's energy from the gas was off by 0.38 eV on average (70% of their mean size), and too low in 16. Against seven measured activation energies of eliminations from silanes, halodisilanes and germanes in the gas, r²SCAN+rVV10 with zero-point terms was off by 0.18 eV on average (8%), and missed our mark on the changes between like reactions (0.28 eV off, or about 100% of their mean size). On those molecules ωB97M-V (7%) and CCSD(T) (5%) met our marks. The highest step of one atom's removal didn't predict the measured activation energies of eight whole etches of Si and SiO₂, and missed our mark. Three of those, all by halogens or their atoms, had a stage for which no path to a stable product was found, and the other five were off by 0.8 eV on average (about 80%). RPBE has no dispersion term, so can put a state that dispersion binds, as it does a large adsorbed molecule, far too high. The methods' agreement is therefore also counted without it."}], "members": [{"member": "H₂O", "note": "Its own record lists a doubt.", "r²SCAN+rVV10": 1.03, "CCSD(T) on a cluster": 1.64, "HSE06-D3(BJ)": 1.23, "rev-vdW-DF2": 1.01, "RPBE": 1.68, "ωB97M-V": 1.51}, {"member": "none", "note": "Its own record lists a doubt.", "r²SCAN+rVV10": 1.41, "HSE06-D3(BJ)": 1.57, "rev-vdW-DF2": 1.23, "RPBE": 1.7, "ωB97M-V": 1.66}], "agreement": {"margin": 0.03, "all methods but CCSD(T) on a cluster and RPBE": {"on_each_member's_sign": {"agree": 2, "disagree": 0}, "on_each_pair's_order": {"agree": 1, "disagree": 0}}, "all methods": {"on_each_member's_sign": {"agree": 2, "disagree": 0}, "on_each_pair's_order": {"agree": 0, "disagree": 0, "too_close_to_tell": 1}}, "HSE06-D3(BJ) against r²SCAN+rVV10": {"on_each_member's_sign": {"agree": 2, "disagree": 0}, "on_each_pair's_order": {"agree": 1, "disagree": 0}, "mean_difference": 0.18, "mean_absolute_difference_as_percent_of_the_mean_size": 14.8, "mean_absolute_difference_in_changes_between_members_as_percent_of_their_mean_size": 10.5}, "rev-vdW-DF2 against r²SCAN+rVV10": {"on_each_member's_sign": {"agree": 2, "disagree": 0}, "on_each_pair's_order": {"agree": 1, "disagree": 0}, "mean_difference": -0.1, "mean_absolute_difference_as_percent_of_the_mean_size": 8.2, "mean_absolute_difference_in_changes_between_members_as_percent_of_their_mean_size": 42.1}, "ωB97M-V against r²SCAN+rVV10": {"on_each_member's_sign": {"agree": 2, "disagree": 0}, "on_each_pair's_order": {"agree": 1, "disagree": 0}, "mean_difference": 0.365, "mean_absolute_difference_as_percent_of_the_mean_size": 29.9, "mean_absolute_difference_in_changes_between_members_as_percent_of_their_mean_size": 60.5}, "RPBE against r²SCAN+rVV10": {"on_each_member's_sign": {"agree": 2, "disagree": 0}, "on_each_pair's_order": {"agree": 0, "disagree": 0, "too_close_to_tell": 1}, "mean_difference": 0.47, "mean_absolute_difference_as_percent_of_the_mean_size": 38.5, "mean_absolute_difference_in_changes_between_members_as_percent_of_their_mean_size": 94.7}}}, {"quantity": "the adsorption energy, in eV", "methods_and_checks": [{"for": ["H₂O"], "about": "Plane-wave PAW DFT on slabs in the DFT code, with no zero-point terms. A learned potential proposed the structures, r²SCAN+rVV10 converged them, and any other method is a single point on those. Where 17 saddles from the same search were set against experiments, mostly for small molecules on silicon and metals, r²SCAN+rVV10's energy from the gas was off by 0.38 eV on average (70% of their mean size), and too low in 16. Against seven measured activation energies of eliminations from silanes, halodisilanes and germanes in the gas, r²SCAN+rVV10 with zero-point terms was off by 0.18 eV on average (8%), and missed our mark on the changes between like reactions (0.28 eV off, or about 100% of their mean size). On those molecules ωB97M-V (7%) and CCSD(T) (5%) met our marks. The highest step of one atom's removal didn't predict the measured activation energies of eight whole etches of Si and SiO₂, and missed our mark. Three of those, all by halogens or their atoms, had a stage for which no path to a stable product was found, and the other five were off by 0.8 eV on average (about 80%). RPBE has no dispersion term, so can put a state that dispersion binds, as it does a large adsorbed molecule, far too high. The methods' agreement is therefore also counted without it. A value “on a cluster” is a hybrid's on the slab, corrected to the named method on a cluster that is cut from it, and so isn't independent of that hybrid's."}, {"for": ["none"], "about": "Plane-wave PAW DFT on slabs in the DFT code, with no zero-point terms. A learned potential proposed the structures, r²SCAN+rVV10 converged them, and any other method is a single point on those. Where 17 saddles from the same search were set against experiments, mostly for small molecules on silicon and metals, r²SCAN+rVV10's energy from the gas was off by 0.38 eV on average (70% of their mean size), and too low in 16. Against seven measured activation energies of eliminations from silanes, halodisilanes and germanes in the gas, r²SCAN+rVV10 with zero-point terms was off by 0.18 eV on average (8%), and missed our mark on the changes between like reactions (0.28 eV off, or about 100% of their mean size). On those molecules ωB97M-V (7%) and CCSD(T) (5%) met our marks. The highest step of one atom's removal didn't predict the measured activation energies of eight whole etches of Si and SiO₂, and missed our mark. Three of those, all by halogens or their atoms, had a stage for which no path to a stable product was found, and the other five were off by 0.8 eV on average (about 80%). RPBE has no dispersion term, so can put a state that dispersion binds, as it does a large adsorbed molecule, far too high. The methods' agreement is therefore also counted without it."}], "members": [{"member": "H₂O", "note": "Its own record lists a doubt.", "r²SCAN+rVV10": -0.66, "CCSD(T) on a cluster": -0.64, "HSE06-D3(BJ)": -0.58, "rev-vdW-DF2": -0.54, "RPBE": 0.13, "ωB97M-V": -0.67}, {"member": "none", "note": "Its own record lists a doubt.", "r²SCAN+rVV10": -0.26, "HSE06-D3(BJ)": -0.24, "rev-vdW-DF2": -0.22, "RPBE": 0.09, "ωB97M-V": -0.27}], "agreement": {"margin": 0.03, "all methods but CCSD(T) on a cluster and RPBE": {"on_each_member's_sign": {"agree": 2, "disagree": 0}, "on_each_pair's_order": {"agree": 1, "disagree": 0}}, "all methods": {"on_each_member's_sign": {"agree": 0, "disagree": 2}, "on_each_pair's_order": {"agree": 0, "disagree": 1}}, "HSE06-D3(BJ) against r²SCAN+rVV10": {"on_each_member's_sign": {"agree": 2, "disagree": 0}, "on_each_pair's_order": {"agree": 1, "disagree": 0}, "mean_difference": 0.05, "mean_absolute_difference_as_percent_of_the_mean_size": 10.9, "mean_absolute_difference_in_changes_between_members_as_percent_of_their_mean_size": 15.0}, "rev-vdW-DF2 against r²SCAN+rVV10": {"on_each_member's_sign": {"agree": 2, "disagree": 0}, "on_each_pair's_order": {"agree": 1, "disagree": 0}, "mean_difference": 0.08, "mean_absolute_difference_as_percent_of_the_mean_size": 17.4, "mean_absolute_difference_in_changes_between_members_as_percent_of_their_mean_size": 20.0}, "ωB97M-V against r²SCAN+rVV10": {"on_each_member's_sign": {"agree": 2, "disagree": 0}, "on_each_pair's_order": {"agree": 1, "disagree": 0}, "mean_difference": -0.01, "mean_absolute_difference_as_percent_of_the_mean_size": 2.2, "mean_absolute_difference_in_changes_between_members_as_percent_of_their_mean_size": 0.0}, "RPBE against r²SCAN+rVV10": {"on_each_member's_sign": {"agree": 0, "disagree": 2}, "on_each_pair's_order": {"agree": 0, "disagree": 1}, "mean_difference": 0.57, "mean_absolute_difference_as_percent_of_the_mean_size": 123.9, "mean_absolute_difference_in_changes_between_members_as_percent_of_their_mean_size": 110.0}}}, {"quantity": "the reaction energy, in eV", "methods_and_checks": [{"for": ["H₂O"], "about": "Plane-wave PAW DFT on slabs in the DFT code, with no zero-point terms. A learned potential proposed the structures, r²SCAN+rVV10 converged them, and any other method is a single point on those. Where 17 saddles from the same search were set against experiments, mostly for small molecules on silicon and metals, r²SCAN+rVV10's energy from the gas was off by 0.38 eV on average (70% of their mean size), and too low in 16. Against seven measured activation energies of eliminations from silanes, halodisilanes and germanes in the gas, r²SCAN+rVV10 with zero-point terms was off by 0.18 eV on average (8%), and missed our mark on the changes between like reactions (0.28 eV off, or about 100% of their mean size). On those molecules ωB97M-V (7%) and CCSD(T) (5%) met our marks. The highest step of one atom's removal didn't predict the measured activation energies of eight whole etches of Si and SiO₂, and missed our mark. Three of those, all by halogens or their atoms, had a stage for which no path to a stable product was found, and the other five were off by 0.8 eV on average (about 80%). RPBE has no dispersion term, so can put a state that dispersion binds, as it does a large adsorbed molecule, far too high. The methods' agreement is therefore also counted without it. A value “on a cluster” is a hybrid's on the slab, corrected to the named method on a cluster that is cut from it, and so isn't independent of that hybrid's. A relay comes back unchanged, so it can't change this energy. Any differences here only show which forms of the surface and the product each case's search found."}, {"for": ["none"], "about": "Plane-wave PAW DFT on slabs in the DFT code, with no zero-point terms. A learned potential proposed the structures, r²SCAN+rVV10 converged them, and any other method is a single point on those. Where 17 saddles from the same search were set against experiments, mostly for small molecules on silicon and metals, r²SCAN+rVV10's energy from the gas was off by 0.38 eV on average (70% of their mean size), and too low in 16. Against seven measured activation energies of eliminations from silanes, halodisilanes and germanes in the gas, r²SCAN+rVV10 with zero-point terms was off by 0.18 eV on average (8%), and missed our mark on the changes between like reactions (0.28 eV off, or about 100% of their mean size). On those molecules ωB97M-V (7%) and CCSD(T) (5%) met our marks. The highest step of one atom's removal didn't predict the measured activation energies of eight whole etches of Si and SiO₂, and missed our mark. Three of those, all by halogens or their atoms, had a stage for which no path to a stable product was found, and the other five were off by 0.8 eV on average (about 80%). RPBE has no dispersion term, so can put a state that dispersion binds, as it does a large adsorbed molecule, far too high. The methods' agreement is therefore also counted without it. A relay comes back unchanged, so it can't change this energy. Any differences here only show which forms of the surface and the product each case's search found."}], "members": [{"member": "H₂O", "note": "Its own record lists a doubt.", "r²SCAN+rVV10": 0.0, "CCSD(T) on a cluster": 0.1, "HSE06-D3(BJ)": 0.13, "rev-vdW-DF2": -0.03, "RPBE": 0.11, "ωB97M-V": 0.1}, {"member": "none", "note": "Its own record lists a doubt.", "r²SCAN+rVV10": 0.0, "HSE06-D3(BJ)": 0.13, "rev-vdW-DF2": -0.03, "RPBE": 0.11, "ωB97M-V": 0.1}], "agreement": {"margin": 0.03, "all methods but CCSD(T) on a cluster and RPBE": {"on_each_member's_sign": {"agree": 0, "disagree": 0, "too_close_to_tell": 2}, "on_each_pair's_order": {"agree": 0, "disagree": 0, "too_close_to_tell": 1}}, "all methods": {"on_each_member's_sign": {"agree": 0, "disagree": 0, "too_close_to_tell": 2}, "on_each_pair's_order": {"agree": 0, "disagree": 0, "too_close_to_tell": 1}}, "HSE06-D3(BJ) against r²SCAN+rVV10": {"on_each_member's_sign": {"agree": 0, "disagree": 0, "too_close_to_tell": 2}, "on_each_pair's_order": {"agree": 0, "disagree": 0, "too_close_to_tell": 1}, "mean_difference": 0.13, "mean_absolute_difference_as_percent_of_the_mean_size": null, "mean_absolute_difference_in_changes_between_members_as_percent_of_their_mean_size": null}, "rev-vdW-DF2 against r²SCAN+rVV10": {"on_each_member's_sign": {"agree": 0, "disagree": 0, "too_close_to_tell": 2}, "on_each_pair's_order": {"agree": 0, "disagree": 0, "too_close_to_tell": 1}, "mean_difference": -0.03, "mean_absolute_difference_as_percent_of_the_mean_size": null, "mean_absolute_difference_in_changes_between_members_as_percent_of_their_mean_size": null}, "ωB97M-V against r²SCAN+rVV10": {"on_each_member's_sign": {"agree": 0, "disagree": 0, "too_close_to_tell": 2}, "on_each_pair's_order": {"agree": 0, "disagree": 0, "too_close_to_tell": 1}, "mean_difference": 0.1, "mean_absolute_difference_as_percent_of_the_mean_size": null, "mean_absolute_difference_in_changes_between_members_as_percent_of_their_mean_size": null}, "RPBE against r²SCAN+rVV10": {"on_each_member's_sign": {"agree": 0, "disagree": 0, "too_close_to_tell": 2}, "on_each_pair's_order": {"agree": 0, "disagree": 0, "too_close_to_tell": 1}, "mean_difference": 0.11, "mean_absolute_difference_as_percent_of_the_mean_size": null, "mean_absolute_difference_in_changes_between_members_as_percent_of_their_mean_size": null}}}]}